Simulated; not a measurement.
{"material": "amorphous Ti₀.₉Hf₀.₁O₁.₂₂N₀.₅₂ on GaN", "family": "amorphous insulators on GaN and silicon carbide", "design": {"channel": "GaN", "host": "Ti", "guest": "Hf", "share": 0.1, "nitrogen": 0.3}, "what": "one periodic stack of partly crystallised Ti₀.₉Hf₀.₁O₁.₂₂N₀.₅₂ and GaN(0001), with two interfaces", "formula": "Ga120Hf4Ti37H18N144O55", "method": "Quenched from the melt with the learned potential PET-MAD, and partly relaxed in r²SCAN with the channel's inner planes held. The barriers use this stack's line-up, HSE06 edges for the channel, and dielectric-dependent PBE0 edges for the vibrating glass. The channel is two mirrored halves, whose backs are capped with hydrogen and face each other across a gap.", "check_against_measurements": {"summary": "Barriers for holes were compared with 18 photoemission values from three groups, mostly of simple oxides on GaN. A change of insulator within one group's values was 0.63 eV off, against 1.03 eV for predicting no change, but among the metal oxides alone it was hardly better than predicting no change. Barriers for electrons failed the same check (1.6 eV off, no better than no change), and oxynitrides, the interface's own dipole and the other properties are unchecked.", "properties": {"barrier for holes": {"bar": "missed, with an error in a change of 0.63 eV, where 0.5 was allowed and predicting no change gives 1.03", "least_change_taken_as_resolved": "0.65 eV"}}, "failed": {"barrier for electrons": "an error in a change of 1.63 eV, against a bar of 0.50 and 1.60 for predicting no change"}}, "known_limit": "Against 12 measured cases on GaN and SiC, ten of this method's conduction edges were within about 0.8 eV, as often high as low. MgO's was about 3 eV too low, and that of an oxide of Al and Ti 1.5 eV too high. So a change in the barrier for electrons between insulators was no better than predicting none.", "caveats": ["By our own rule, a cell is partly crystallised if its cations' strongest Bragg peak is over half a perfect crystal's. Glassy ones have 0.15 to 0.4 of it, and some lie between.", "The hybrid's gaps of these glasses can miss those of real films by about 2 eV either way. Silica's is 9.9 eV against a measured 8.9 (Afanas'ev and Stesmans, 2000), and MgO's barriers on GaN are 2.3 eV for holes and 0.1 for electrons, against a measured 1.2 and 2.8 (Supardan and colleagues, 2019)."], "against_photoemission": "This very pair wasn't compared. In the check's TiO₂ on GaN, the insulator's conduction edge over the channel's valence edge is 0.53 eV above one group's measured value, and the barrier for holes is 0.34 eV above one group's measured value. Nitrogen moves the valence edge, and this design may miss by another amount.", "quench_ps": 14.1, "partly_crystallised": true, "strongest_bragg_peak_of_the_cations": 0.554, "barriers_ev": {"electrons": 0.101, "holes": -0.037}, "r2scan_gap_at_one_k_point_ev": 1.969, "largest_force_left_ev_angstrom": 0.051, "structure_from_learned_potential": {"lattice_angstrom": [[9.567, 5.524, 0.0], [-9.567, 5.524, 0.0], [0.0, 0.0, 43.637]], "sites_fractional": [["Ga", 0.9911, 0.4918, 0.642], ["Ga", 0.156, 0.8248, 0.6428], ["Ga", 0.9899, 0.9911, 0.6428], ["Ga", 0.1589, 0.3254, 0.6463], ["Ga", 0.3258, 0.6616, 0.6416], ["Ga", 0.3241, 0.1598, 0.6451], ["Ga", 0.4909, 0.494, 0.6428], ["Ga", 0.6591, 0.8264, 0.6398], ["Ga", 0.4916, 0.9956, 0.6446], ["Ga", 0.6588, 0.3234, 0.6446], ["Ga", 0.825, 0.659, 0.6429], ["Ga", 0.8277, 0.161, 0.6421], ["N", 0.1584, 0.6594, 0.628], ["N", 0.325, 0.9952, 0.6291], ["N", 0.1597, 0.1604, 0.6294], ["N", 0.3231, 0.4925, 0.6286], ["N", 0.4929, 0.8312, 0.628], ["N", 0.4925, 0.3262, 0.6303], ["N", 0.6584, 0.6571, 0.6273], ["N", 0.8263, 0.9948, 0.6274], ["N", 0.6592, 0.1586, 0.6286], ["N", 0.8228, 0.4905, 0.6284], ["N", 0.992, 0.8264, 0.6274], ["N", 0.9968, 0.3283, 0.6286], ["Ga", 0.1655, 0.6659, 0.5833], ["Ga", 0.3325, 0.9999, 0.5841], ["Ga", 0.1663, 0.1664, 0.5843], ["Ga", 0.3315, 0.4984, 0.5838], ["Ga", 0.4991, 0.8339, 0.5833], ["Ga", 0.4992, 0.3321, 0.5843], ["Ga", 0.666, 0.6649, 0.583], ["Ga", 0.8332, 0.9999, 0.583], ["Ga", 0.6656, 0.1655, 0.5838], ["Ga", 0.8316, 0.4987, 0.5837], ["Ga", 0.9992, 0.8327, 0.5833], ["Ga", 0.0007, 0.333, 0.5838], ["N", 0.0, 0.5, 0.5688], ["N", 0.1667, 0.8333, 0.5688], ["N", 0.0, 0.0, 0.5688], ["N", 0.1667, 0.3333, 0.5688], ["N", 0.3333, 0.6667, 0.5688], ["N", 0.3333, 0.1667, 0.5688], ["N", 0.5, 0.5, 0.5688], ["N", 0.6667, 0.8333, 0.5688], ["N", 0.5, 0.0, 0.5688], ["N", 0.6667, 0.3333, 0.5688], ["N", 0.8333, 0.6667, 0.5688], ["N", 0.8333, 0.1667, 0.5688], ["Ga", 0.0, 0.5, 0.5239], ["Ga", 0.1667, 0.8333, 0.5239], ["Ga", 0.0, 0.0, 0.5239], ["Ga", 0.1667, 0.3333, 0.5239], ["Ga", 0.3333, 0.6667, 0.5239], ["Ga", 0.3333, 0.1667, 0.5239], ["Ga", 0.5, 0.5, 0.5239], ["Ga", 0.6667, 0.8333, 0.5239], ["Ga", 0.5, 0.0, 0.5239], ["Ga", 0.6667, 0.3333, 0.5239], ["Ga", 0.8333, 0.6667, 0.5239], ["Ga", 0.8333, 0.1667, 0.5239], ["N", 0.1667, 0.6667, 0.5093], ["N", 0.3333, 1.0, 0.5093], ["N", 0.1667, 0.1667, 0.5093], ["N", 0.3333, 0.5, 0.5093], ["N", 0.5, 0.8333, 0.5093], ["N", 0.5, 0.3333, 0.5093], ["N", 0.6667, 0.6667, 0.5093], ["N", 0.8333, 1.0, 0.5093], ["N", 0.6667, 0.1667, 0.5093], ["N", 0.8333, 0.5, 0.5093], ["N", 0.0, 0.8333, 0.5093], ["N", 1.0, 0.3333, 0.5093], ["Ga", 0.1667, 0.6667, 0.4644], ["Ga", 0.3333, 1.0, 0.4644], ["Ga", 0.1667, 0.1667, 0.4644], ["Ga", 0.3333, 0.5, 0.4644], ["Ga", 0.5, 0.8333, 0.4644], ["Ga", 0.5, 0.3333, 0.4644], ["Ga", 0.6667, 0.6667, 0.4644], ["Ga", 0.8333, 1.0, 0.4644], ["Ga", 0.6667, 0.1667, 0.4644], ["Ga", 0.8333, 0.5, 0.4644], ["Ga", 0.0, 0.8333, 0.4644], ["Ga", 1.0, 0.3333, 0.4644], ["N", 0.0, 0.5, 0.4498], ["N", 0.1667, 0.8333, 0.4498], ["N", 0.0, 0.0, 0.4498], ["N", 0.1667, 0.3333, 0.4498], ["N", 0.3333, 0.6667, 0.4498], ["N", 0.3333, 0.1667, 0.4498], ["N", 0.5, 0.5, 0.4498], ["N", 0.6667, 0.8333, 0.4498], ["N", 0.5, 0.0, 0.4498], ["N", 0.6667, 0.3333, 0.4498], ["N", 0.8333, 0.6667, 0.4498], ["N", 0.8333, 0.1667, 0.4498], ["Ga", 0.0, 0.5, 0.4049], ["Ga", 0.1667, 0.8333, 0.4049], ["Ga", 0.0, 0.0, 0.4049], ["Ga", 0.1667, 0.3333, 0.4049], ["Ga", 0.3333, 0.6667, 0.4049], ["Ga", 0.3333, 0.1667, 0.4049], ["Ga", 0.5, 0.5, 0.4049], ["Ga", 0.6667, 0.8333, 0.4049], ["Ga", 0.5, 0.0, 0.4049], ["Ga", 0.6667, 0.3333, 0.4049], ["Ga", 0.8333, 0.6667, 0.4049], ["Ga", 0.8333, 0.1667, 0.4049], ["N", 0.1667, 0.6667, 0.3902], ["N", 0.3333, 1.0, 0.3902], ["N", 0.1667, 0.1667, 0.3902], ["N", 0.3333, 0.5, 0.3902], ["N", 0.5, 0.8333, 0.3902], ["N", 0.5, 0.3333, 0.3902], ["N", 0.6667, 0.6667, 0.3902], ["N", 0.8333, 1.0, 0.3902], ["N", 0.6667, 0.1667, 0.3902], ["N", 0.8333, 0.5, 0.3902], ["N", 0.0, 0.8333, 0.3902], ["N", 1.0, 0.3333, 0.3902], ["H", 0.3333, 1.0, 0.3669], ["H", 0.1667, 0.1667, 0.3669], ["H", 0.3333, 0.5, 0.3669], ["H", 0.5, 0.8333, 0.3669], ["H", 0.6667, 0.6667, 0.3669], ["H", 0.6667, 0.1667, 0.3669], ["H", 0.8333, 0.5, 0.3669], ["H", 0.0, 0.8333, 0.3669], ["H", 1.0, 0.3333, 0.3669], ["Ga", 0.003, 0.5043, 0.0], ["Ga", 0.1726, 0.8401, 0.9995], ["Ga", 0.0027, 0.0054, 0.0006], ["Ga", 0.1707, 0.3374, 0.0006], ["Ga", 0.3383, 0.6725, 0.0011], ["Ga", 0.3379, 0.1707, 0.9994], ["Ga", 0.5027, 0.5009, 0.0014], ["Ga", 0.67, 0.8368, 0.0009], ["Ga", 0.5074, 0.0056, 0.0011], ["Ga", 0.6722, 0.3378, 0.9987], ["Ga", 0.8398, 0.6714, 0.0001], ["Ga", 0.8377, 0.1702, 0.0013], ["N", 0.1688, 0.671, 0.0143], ["N", 0.3384, 0.0049, 0.0142], ["N", 0.1716, 0.1707, 0.0146], ["N", 0.3361, 0.5044, 0.0146], ["N", 0.5036, 0.8372, 0.0157], ["N", 0.5041, 0.3336, 0.015], ["N", 0.6711, 0.669, 0.0142], ["N", 0.8373, 0.0037, 0.0158], ["N", 0.6724, 0.1727, 0.0153], ["N", 0.8371, 0.5038, 0.0145], ["N", 0.0051, 0.8393, 0.0148], ["N", 0.0048, 0.3392, 0.015], ["Ga", 0.1666, 0.6672, 0.0593], ["Ga", 0.3339, 0.0008, 0.0593], ["Ga", 0.1676, 0.1671, 0.0595], ["Ga", 0.3335, 0.5005, 0.0596], ["Ga", 0.5006, 0.834, 0.06], ["Ga", 0.5007, 0.3327, 0.0595], ["Ga", 0.6676, 0.6671, 0.0594], ["Ga", 0.834, 0.0005, 0.06], ["Ga", 0.6675, 0.1679, 0.0597], ["Ga", 0.8335, 0.5, 0.0593], ["Ga", 0.0008, 0.8341, 0.0594], ["Ga", 0.0006, 0.3342, 0.0597], ["N", 0.0, 0.5, 0.0742], ["N", 0.1667, 0.8333, 0.0742], ["N", 0.0, 0.0, 0.0742], ["N", 0.1667, 0.3333, 0.0742], ["N", 0.3333, 0.6667, 0.0742], ["N", 0.3333, 0.1667, 0.0742], ["N", 0.5, 0.5, 0.0742], ["N", 0.6667, 0.8333, 0.0742], ["N", 0.5, 0.0, 0.0742], ["N", 0.6667, 0.3333, 0.0742], ["N", 0.8333, 0.6667, 0.0742], ["N", 0.8333, 0.1667, 0.0742], ["Ga", 0.0, 0.5, 0.119], ["Ga", 0.1667, 0.8333, 0.119], ["Ga", 0.0, 0.0, 0.119], ["Ga", 0.1667, 0.3333, 0.119], ["Ga", 0.3333, 0.6667, 0.119], ["Ga", 0.3333, 0.1667, 0.119], ["Ga", 0.5, 0.5, 0.119], ["Ga", 0.6667, 0.8333, 0.119], ["Ga", 0.5, 0.0, 0.119], ["Ga", 0.6667, 0.3333, 0.119], ["Ga", 0.8333, 0.6667, 0.119], ["Ga", 0.8333, 0.1667, 0.119], ["N", 0.1667, 0.6667, 0.1337], ["N", 0.3333, 1.0, 0.1337], ["N", 0.1667, 0.1667, 0.1337], ["N", 0.3333, 0.5, 0.1337], ["N", 0.5, 0.8333, 0.1337], ["N", 0.5, 0.3333, 0.1337], ["N", 0.6667, 0.6667, 0.1337], ["N", 0.8333, 1.0, 0.1337], ["N", 0.6667, 0.1667, 0.1337], ["N", 0.8333, 0.5, 0.1337], ["N", 0.0, 0.8333, 0.1337], ["N", 1.0, 0.3333, 0.1337], ["Ga", 0.1667, 0.6667, 0.1786], ["Ga", 0.3333, 1.0, 0.1786], ["Ga", 0.1667, 0.1667, 0.1786], ["Ga", 0.3333, 0.5, 0.1786], ["Ga", 0.5, 0.8333, 0.1786], ["Ga", 0.5, 0.3333, 0.1786], ["Ga", 0.6667, 0.6667, 0.1786], ["Ga", 0.8333, 1.0, 0.1786], ["Ga", 0.6667, 0.1667, 0.1786], ["Ga", 0.8333, 0.5, 0.1786], ["Ga", 0.0, 0.8333, 0.1786], ["Ga", 1.0, 0.3333, 0.1786], ["N", 0.0, 0.5, 0.1932], ["N", 0.1667, 0.8333, 0.1932], ["N", 0.0, 0.0, 0.1932], ["N", 0.1667, 0.3333, 0.1932], ["N", 0.3333, 0.6667, 0.1932], ["N", 0.3333, 0.1667, 0.1932], ["N", 0.5, 0.5, 0.1932], ["N", 0.6667, 0.8333, 0.1932], ["N", 0.5, 0.0, 0.1932], ["N", 0.6667, 0.3333, 0.1932], ["N", 0.8333, 0.6667, 0.1932], ["N", 0.8333, 0.1667, 0.1932], ["Ga", 0.0, 0.5, 0.2381], ["Ga", 0.1667, 0.8333, 0.2381], ["Ga", 0.0, 0.0, 0.2381], ["Ga", 0.1667, 0.3333, 0.2381], ["Ga", 0.3333, 0.6667, 0.2381], ["Ga", 0.3333, 0.1667, 0.2381], ["Ga", 0.5, 0.5, 0.2381], ["Ga", 0.6667, 0.8333, 0.2381], ["Ga", 0.5, 0.0, 0.2381], ["Ga", 0.6667, 0.3333, 0.2381], ["Ga", 0.8333, 0.6667, 0.2381], ["Ga", 0.8333, 0.1667, 0.2381], ["N", 0.1667, 0.6667, 0.2527], ["N", 0.3333, 1.0, 0.2527], ["N", 0.1667, 0.1667, 0.2527], ["N", 0.3333, 0.5, 0.2527], ["N", 0.5, 0.8333, 0.2527], ["N", 0.5, 0.3333, 0.2527], ["N", 0.6667, 0.6667, 0.2527], ["N", 0.8333, 1.0, 0.2527], ["N", 0.6667, 0.1667, 0.2527], ["N", 0.8333, 0.5, 0.2527], ["N", 0.0, 0.8333, 0.2527], ["N", 1.0, 0.3333, 0.2527], ["H", 0.3333, 1.0, 0.2761], ["H", 0.1667, 0.1667, 0.2761], ["H", 0.3333, 0.5, 0.2761], ["H", 0.5, 0.8333, 0.2761], ["H", 0.6667, 0.6667, 0.2761], ["H", 0.6667, 0.1667, 0.2761], ["H", 0.8333, 0.5, 0.2761], ["H", 0.0, 0.8333, 0.2761], ["H", 1.0, 0.3333, 0.2761], ["Ti", 0.6818, 0.4657, 0.7531], ["Ti", 0.8252, 0.0406, 0.8078], ["O", 0.9944, 0.7267, 0.9052], ["N", 0.0218, 0.4025, 0.8454], ["O", 0.514, 0.3451, 0.73], ["N", 0.0063, 0.0128, 0.9559], ["O", 0.3328, 0.1796, 0.9553], ["N", 0.234, 0.0701, 0.7999], ["O", 0.1517, 0.3191, 0.9579], ["O", 0.4535, 0.1417, 0.7666], ["N", 0.8509, 0.3308, 0.9091], ["Ti", 0.5217, 0.8551, 0.9315], ["O", 0.6395, 0.35, 0.7871], ["Ti", 0.6293, 0.8522, 0.7524], ["N", 0.8331, 0.666, 0.6864], ["N", 0.6806, 0.3443, 0.9548], ["Ti", 0.647, 0.672, 0.8993], ["O", 0.1517, 0.2979, 0.6889], ["O", 0.3444, 0.6839, 0.6842], ["O", 0.3982, 0.3344, 0.9022], ["O", 0.872, 0.1134, 0.8524], ["N", 0.557, 0.956, 0.8577], ["Ti", 0.2006, 0.5872, 0.8604], ["O", 0.4325, 0.2362, 0.8386], ["O", 0.1505, 0.5767, 0.9019], ["Ti", 0.1319, 0.1459, 0.7783], ["O", 0.5185, 0.1677, 0.9111], ["Hf", 0.8477, 0.52, 0.925], ["Ti", 0.3704, 0.5134, 0.7807], ["N", 0.6814, 0.0151, 0.9118], ["Ti", 0.9248, 0.7834, 0.7817], ["Ti", 0.8092, 0.8081, 0.7052], ["Ti", 0.5063, 0.0911, 0.8532], ["O", 0.1494, 0.6612, 0.7346], ["O", 0.2017, 0.5067, 0.7899], ["Ti", 0.5041, 0.8522, 0.819], ["O", 0.3276, 0.016, 0.8721], ["O", 0.6709, 0.5283, 0.9171], ["Ti", 0.8471, 0.3648, 0.8665], ["Ti", 0.3379, 0.0162, 0.9173], ["N", 0.1173, 0.129, 0.7356], ["N", 0.8495, 0.1814, 0.9575], ["O", 0.979, 0.5171, 0.7896], ["O", 0.3692, 0.5228, 0.7368], ["O", 0.1638, 0.021, 0.9124], ["O", 0.9586, 0.8115, 0.7363], ["Ti", 0.2183, 0.0617, 0.8443], ["O", 0.4728, 0.0305, 0.8122], ["O", 0.8803, 0.684, 0.9581], ["O", 0.947, 0.2761, 0.7356], ["O", 0.0553, 0.908, 0.8543], ["Ti", 0.4331, 0.2758, 0.7955], ["N", 0.3572, 0.859, 0.913], ["Hf", 0.3124, 0.3236, 0.7189], ["O", 0.53, 0.7071, 0.7877], ["Ti", 0.3055, 0.9576, 0.7793], ["Ti", 0.6519, 0.6577, 0.8204], ["O", 0.6423, 0.703, 0.7326], ["N", 0.9668, 0.977, 0.6861], ["O", 0.3309, 0.8007, 0.7878], ["Ti", 0.4812, 0.6554, 0.7045], ["O", 0.4793, 0.8137, 0.7311], ["O", 0.0999, 0.7962, 0.7843], ["O", 0.8088, 0.2324, 0.8021], ["Ti", 0.1569, 0.1635, 0.9354], ["O", 0.5309, 0.0237, 0.9589], ["O", 0.3129, 0.1554, 0.6899], ["N", 0.4742, 0.4678, 0.8106], ["O", 0.4515, 0.49, 0.6851], ["N", 0.1465, 0.8082, 0.6863], ["N", 0.6743, 0.8597, 0.9583], ["N", 0.6622, 0.1714, 0.7373], ["O", 0.043, 0.2134, 0.9076], ["O", 0.8468, 0.1772, 0.6844], ["O", 0.2513, 0.4456, 0.8693], ["O", 0.457, 0.9923, 0.6874], ["Ti", 0.8282, 0.3106, 0.7133], ["O", 0.6478, 0.7898, 0.6814], ["Ti", 0.814, 0.9889, 0.9355], ["O", 0.1106, 0.6876, 0.8466], ["O", 0.4839, 0.4662, 0.9604], ["Ti", 0.72, 0.956, 0.8695], ["Ti", 0.0744, 0.2652, 0.8649], ["O", 0.3466, 0.702, 0.9588], ["Ti", 0.5075, 0.1574, 0.7158], ["N", 0.8342, 0.4788, 0.7345], ["Hf", 0.1358, 0.9742, 0.7109], ["Ti", 0.5107, 0.3574, 0.9352], ["Ti", 0.1518, 0.6523, 0.7754], ["Ti", 0.304, 0.8241, 0.7084], ["O", 0.0092, 0.5029, 0.9559], ["N", 0.6576, 0.985, 0.7855], ["N", 0.6971, 0.8555, 0.8316], ["Ti", 0.2176, 0.7105, 0.933], ["O", 0.7442, 0.6345, 0.776], ["O", 0.848, 0.5241, 0.8751], ["N", 0.5967, 0.5943, 0.8613], ["O", 0.6741, 0.25, 0.8548], ["O", 0.9216, 0.9449, 0.7895], ["Ti", 0.959, 0.1332, 0.7122], ["Hf", 0.4021, 0.3967, 0.858], ["Ti", 0.0285, 0.8505, 0.9371], ["O", 0.8056, 0.9727, 0.7319], ["O", 0.6443, 0.2753, 0.6864], ["Ti", 0.997, 0.3713, 0.802], ["O", 0.3657, 0.6963, 0.8411], ["N", 0.302, 0.3131, 0.7711], ["Ti", 0.6373, 0.1592, 0.7793], ["N", 0.1788, 0.8498, 0.9551], ["O", 0.0207, 0.2063, 0.798], ["N", 0.2922, 0.9525, 0.7356], ["O", 0.8497, 0.7003, 0.8256], ["O", 0.798, 0.8611, 0.8992], ["Ti", 0.9607, 0.6262, 0.707], ["Ti", 0.9763, 0.72, 0.8576], ["Ti", 0.9921, 0.3289, 0.9365], ["O", 0.9591, 0.4804, 0.6845], ["O", 0.5105, 0.7105, 0.9077], ["N", 0.1867, 0.2075, 0.8503], ["Ti", 0.6731, 0.1788, 0.9341]]}, "structure_after_r2scan": {"lattice_angstrom": [[9.567, 5.524, 0.0], [-9.567, 5.524, 0.0], [0.0, 0.0, 43.637]], "sites_fractional": [["Ga", 0.9946, 0.4941, 0.6419], ["Ga", 0.1602, 0.8275, 0.6427], ["Ga", 0.9938, 0.9935, 0.6428], ["Ga", 0.1629, 0.3277, 0.6461], ["Ga", 0.3291, 0.6634, 0.6417], ["Ga", 0.3276, 0.162, 0.645], ["Ga", 0.4942, 0.4962, 0.6426], ["Ga", 0.6623, 0.8283, 0.6398], ["Ga", 0.4946, 0.9973, 0.6446], ["Ga", 0.6624, 0.3256, 0.6442], ["Ga", 0.8288, 0.6613, 0.6425], ["Ga", 0.8311, 0.1632, 0.6424], ["N", 0.1618, 0.6614, 0.628], ["N", 0.3289, 0.9976, 0.6289], ["N", 0.1632, 0.1626, 0.6291], ["N", 0.3266, 0.4948, 0.6285], ["N", 0.496, 0.8329, 0.628], ["N", 0.4957, 0.3282, 0.6301], ["N", 0.6615, 0.6591, 0.6271], ["N", 0.8293, 0.9968, 0.6276], ["N", 0.6624, 0.1603, 0.6286], ["N", 0.8262, 0.4924, 0.6282], ["N", 0.9956, 0.8286, 0.6273], ["N", 0.9997, 0.3302, 0.6286], ["Ga", 0.166, 0.6662, 0.5834], ["Ga", 0.3329, 0.0002, 0.5841], ["Ga", 0.1666, 0.1666, 0.5843], ["Ga", 0.3317, 0.4987, 0.5838], ["Ga", 0.4994, 0.8342, 0.5834], ["Ga", 0.4994, 0.3324, 0.5843], ["Ga", 0.6663, 0.6651, 0.583], ["Ga", 0.8335, 0.0002, 0.5832], ["Ga", 0.6659, 0.1655, 0.5839], ["Ga", 0.832, 0.499, 0.5836], ["Ga", 0.9997, 0.833, 0.5833], ["Ga", 0.0011, 0.3332, 0.5839], ["N", 0.0, 0.5, 0.5688], ["N", 0.1667, 0.8333, 0.5688], ["N", 0.0, 0.0, 0.5688], ["N", 0.1667, 0.3333, 0.5688], ["N", 0.3333, 0.6667, 0.5688], ["N", 0.3333, 0.1667, 0.5688], ["N", 0.5, 0.5, 0.5688], ["N", 0.6667, 0.8333, 0.5688], ["N", 0.5, 0.0, 0.5688], ["N", 0.6667, 0.3333, 0.5688], ["N", 0.8333, 0.6667, 0.5688], ["N", 0.8333, 0.1667, 0.5688], ["Ga", 0.0, 0.5, 0.5239], ["Ga", 0.1667, 0.8333, 0.5239], ["Ga", 0.0, 0.0, 0.5239], ["Ga", 0.1667, 0.3333, 0.5239], ["Ga", 0.3333, 0.6667, 0.5239], ["Ga", 0.3333, 0.1667, 0.5239], ["Ga", 0.5, 0.5, 0.5239], ["Ga", 0.6667, 0.8333, 0.5239], ["Ga", 0.5, 0.0, 0.5239], ["Ga", 0.6667, 0.3333, 0.5239], ["Ga", 0.8333, 0.6667, 0.5239], ["Ga", 0.8333, 0.1667, 0.5239], ["N", 0.1667, 0.6667, 0.5093], ["N", 0.3333, 1.0, 0.5093], ["N", 0.1667, 0.1667, 0.5093], ["N", 0.3333, 0.5, 0.5093], ["N", 0.5, 0.8333, 0.5093], ["N", 0.5, 0.3333, 0.5093], ["N", 0.6667, 0.6667, 0.5093], ["N", 0.8333, 1.0, 0.5093], ["N", 0.6667, 0.1667, 0.5093], ["N", 0.8333, 0.5, 0.5093], ["N", 0.0, 0.8333, 0.5093], ["N", 1.0, 0.3333, 0.5093], ["Ga", 0.1667, 0.6667, 0.4644], ["Ga", 0.3333, 1.0, 0.4644], ["Ga", 0.1667, 0.1667, 0.4644], ["Ga", 0.3333, 0.5, 0.4644], ["Ga", 0.5, 0.8333, 0.4644], ["Ga", 0.5, 0.3333, 0.4644], ["Ga", 0.6667, 0.6667, 0.4644], ["Ga", 0.8333, 1.0, 0.4644], ["Ga", 0.6667, 0.1667, 0.4644], ["Ga", 0.8333, 0.5, 0.4644], ["Ga", 0.0, 0.8333, 0.4644], ["Ga", 1.0, 0.3333, 0.4644], ["N", 0.0, 0.5, 0.4498], ["N", 0.1667, 0.8333, 0.4498], ["N", 0.0, 0.0, 0.4498], ["N", 0.1667, 0.3333, 0.4498], ["N", 0.3333, 0.6667, 0.4498], ["N", 0.3333, 0.1667, 0.4498], ["N", 0.5, 0.5, 0.4498], ["N", 0.6667, 0.8333, 0.4498], ["N", 0.5, 0.0, 0.4498], ["N", 0.6667, 0.3333, 0.4498], ["N", 0.8333, 0.6667, 0.4498], ["N", 0.8333, 0.1667, 0.4498], ["Ga", 0.0, 0.5, 0.4049], ["Ga", 0.1667, 0.8333, 0.4049], ["Ga", 0.0, 0.0, 0.4049], ["Ga", 0.1667, 0.3333, 0.4049], ["Ga", 0.3333, 0.6667, 0.4049], ["Ga", 0.3333, 0.1667, 0.4049], ["Ga", 0.5, 0.5, 0.4049], ["Ga", 0.6667, 0.8333, 0.4049], ["Ga", 0.5, 0.0, 0.4049], ["Ga", 0.6667, 0.3333, 0.4049], ["Ga", 0.8333, 0.6667, 0.4049], ["Ga", 0.8333, 0.1667, 0.4049], ["N", 0.1667, 0.6667, 0.3902], ["N", 0.3333, 1.0, 0.3902], ["N", 0.1667, 0.1667, 0.3902], ["N", 0.3333, 0.5, 0.3902], ["N", 0.5, 0.8333, 0.3902], ["N", 0.5, 0.3333, 0.3902], ["N", 0.6667, 0.6667, 0.3902], ["N", 0.8333, 1.0, 0.3902], ["N", 0.6667, 0.1667, 0.3902], ["N", 0.8333, 0.5, 0.3902], ["N", 0.0, 0.8333, 0.3902], ["N", 1.0, 0.3333, 0.3902], ["H", 0.3333, 1.0, 0.3669], ["H", 0.1667, 0.1667, 0.3669], ["H", 0.3333, 0.5, 0.3669], ["H", 0.5, 0.8333, 0.3669], ["H", 0.6667, 0.6667, 0.3669], ["H", 0.6667, 0.1667, 0.3669], ["H", 0.8333, 0.5, 0.3669], ["H", 0.0, 0.8333, 0.3669], ["H", 1.0, 0.3333, 0.3669], ["Ga", 0.0034, 0.5043, 0.9999], ["Ga", 0.1734, 0.8399, 0.9994], ["Ga", 0.0034, 0.0054, 0.0003], ["Ga", 0.1709, 0.3378, 0.0006], ["Ga", 0.339, 0.6731, 0.0009], ["Ga", 0.3385, 0.1728, 0.9995], ["Ga", 0.5034, 0.5035, 0.0014], ["Ga", 0.6705, 0.8373, 0.0007], ["Ga", 0.5073, 0.0066, 0.9999], ["Ga", 0.6718, 0.3378, 0.9975], ["Ga", 0.8409, 0.6721, 0.9996], ["Ga", 0.8381, 0.1708, 0.0007], ["N", 0.1697, 0.6709, 0.0143], ["N", 0.3394, 0.0063, 0.0139], ["N", 0.1717, 0.1712, 0.0147], ["N", 0.3364, 0.5052, 0.0147], ["N", 0.5042, 0.8389, 0.0153], ["N", 0.5052, 0.336, 0.0147], ["N", 0.6726, 0.6703, 0.0143], ["N", 0.8379, 0.0044, 0.0155], ["N", 0.6724, 0.1731, 0.0147], ["N", 0.837, 0.5036, 0.0141], ["N", 0.0061, 0.8395, 0.0147], ["N", 0.0048, 0.3392, 0.015], ["Ga", 0.1666, 0.6671, 0.0593], ["Ga", 0.3342, 0.001, 0.059], ["Ga", 0.1674, 0.167, 0.0594], ["Ga", 0.3334, 0.5006, 0.0596], ["Ga", 0.5007, 0.8345, 0.0597], ["Ga", 0.501, 0.333, 0.0592], ["Ga", 0.668, 0.6673, 0.0593], ["Ga", 0.8341, 0.0008, 0.0598], ["Ga", 0.6674, 0.1679, 0.0592], ["Ga", 0.8332, 0.4999, 0.059], ["Ga", 0.0008, 0.8342, 0.0593], ["Ga", 0.0005, 0.3342, 0.0595], ["N", 0.0, 0.5, 0.0742], ["N", 0.1667, 0.8333, 0.0742], ["N", 0.0, 0.0, 0.0742], ["N", 0.1667, 0.3333, 0.0742], ["N", 0.3333, 0.6667, 0.0742], ["N", 0.3333, 0.1667, 0.0742], ["N", 0.5, 0.5, 0.0742], ["N", 0.6667, 0.8333, 0.0742], ["N", 0.5, 0.0, 0.0742], ["N", 0.6667, 0.3333, 0.0742], ["N", 0.8333, 0.6667, 0.0742], ["N", 0.8333, 0.1667, 0.0742], ["Ga", 0.0, 0.5, 0.119], ["Ga", 0.1667, 0.8333, 0.119], ["Ga", 0.0, 0.0, 0.119], ["Ga", 0.1667, 0.3333, 0.119], ["Ga", 0.3333, 0.6667, 0.119], ["Ga", 0.3333, 0.1667, 0.119], ["Ga", 0.5, 0.5, 0.119], ["Ga", 0.6667, 0.8333, 0.119], ["Ga", 0.5, 0.0, 0.119], ["Ga", 0.6667, 0.3333, 0.119], ["Ga", 0.8333, 0.6667, 0.119], ["Ga", 0.8333, 0.1667, 0.119], ["N", 0.1667, 0.6667, 0.1337], ["N", 0.3333, 1.0, 0.1337], ["N", 0.1667, 0.1667, 0.1337], ["N", 0.3333, 0.5, 0.1337], ["N", 0.5, 0.8333, 0.1337], ["N", 0.5, 0.3333, 0.1337], ["N", 0.6667, 0.6667, 0.1337], ["N", 0.8333, 1.0, 0.1337], ["N", 0.6667, 0.1667, 0.1337], ["N", 0.8333, 0.5, 0.1337], ["N", 0.0, 0.8333, 0.1337], ["N", 1.0, 0.3333, 0.1337], ["Ga", 0.1667, 0.6667, 0.1786], ["Ga", 0.3333, 1.0, 0.1786], ["Ga", 0.1667, 0.1667, 0.1786], ["Ga", 0.3333, 0.5, 0.1786], ["Ga", 0.5, 0.8333, 0.1786], ["Ga", 0.5, 0.3333, 0.1786], ["Ga", 0.6667, 0.6667, 0.1786], ["Ga", 0.8333, 1.0, 0.1786], ["Ga", 0.6667, 0.1667, 0.1786], ["Ga", 0.8333, 0.5, 0.1786], ["Ga", 0.0, 0.8333, 0.1786], ["Ga", 1.0, 0.3333, 0.1786], ["N", 0.0, 0.5, 0.1932], ["N", 0.1667, 0.8333, 0.1932], ["N", 0.0, 0.0, 0.1932], ["N", 0.1667, 0.3333, 0.1932], ["N", 0.3333, 0.6667, 0.1932], ["N", 0.3333, 0.1667, 0.1932], ["N", 0.5, 0.5, 0.1932], ["N", 0.6667, 0.8333, 0.1932], ["N", 0.5, 0.0, 0.1932], ["N", 0.6667, 0.3333, 0.1932], ["N", 0.8333, 0.6667, 0.1932], ["N", 0.8333, 0.1667, 0.1932], ["Ga", 0.0, 0.5, 0.2381], ["Ga", 0.1667, 0.8333, 0.2381], ["Ga", 0.0, 0.0, 0.2381], ["Ga", 0.1667, 0.3333, 0.2381], ["Ga", 0.3333, 0.6667, 0.2381], ["Ga", 0.3333, 0.1667, 0.2381], ["Ga", 0.5, 0.5, 0.2381], ["Ga", 0.6667, 0.8333, 0.2381], ["Ga", 0.5, 0.0, 0.2381], ["Ga", 0.6667, 0.3333, 0.2381], ["Ga", 0.8333, 0.6667, 0.2381], ["Ga", 0.8333, 0.1667, 0.2381], ["N", 0.1667, 0.6667, 0.2527], ["N", 0.3333, 1.0, 0.2527], ["N", 0.1667, 0.1667, 0.2527], ["N", 0.3333, 0.5, 0.2527], ["N", 0.5, 0.8333, 0.2527], ["N", 0.5, 0.3333, 0.2527], ["N", 0.6667, 0.6667, 0.2527], ["N", 0.8333, 1.0, 0.2527], ["N", 0.6667, 0.1667, 0.2527], ["N", 0.8333, 0.5, 0.2527], ["N", 0.0, 0.8333, 0.2527], ["N", 1.0, 0.3333, 0.2527], ["H", 0.3333, 1.0, 0.2761], ["H", 0.1667, 0.1667, 0.2761], ["H", 0.3333, 0.5, 0.2761], ["H", 0.5, 0.8333, 0.2761], ["H", 0.6667, 0.6667, 0.2761], ["H", 0.6667, 0.1667, 0.2761], ["H", 0.8333, 0.5, 0.2761], ["H", 0.0, 0.8333, 0.2761], ["H", 1.0, 0.3333, 0.2761], ["Ti", 0.6891, 0.4661, 0.7531], ["Ti", 0.8345, 0.0454, 0.8071], ["O", 0.9982, 0.7311, 0.905], ["N", 0.0302, 0.4053, 0.8453], ["O", 0.523, 0.3495, 0.7294], ["N", 0.0068, 0.0109, 0.9557], ["O", 0.3367, 0.1919, 0.956], ["N", 0.2418, 0.0737, 0.7995], ["O", 0.1513, 0.3187, 0.9582], ["O", 0.4625, 0.1429, 0.7664], ["N", 0.852, 0.3279, 0.9086], ["Ti", 0.5213, 0.8496, 0.9312], ["O", 0.6443, 0.3525, 0.7876], ["Ti", 0.6348, 0.8525, 0.753], ["N", 0.8417, 0.6715, 0.6858], ["N", 0.6732, 0.3405, 0.9533], ["Ti", 0.6507, 0.6752, 0.8993], ["O", 0.1617, 0.3042, 0.6883], ["O", 0.3524, 0.6888, 0.684], ["O", 0.409, 0.3354, 0.9017], ["O", 0.8827, 0.1154, 0.8515], ["N", 0.5697, 0.9672, 0.8573], ["Ti", 0.2053, 0.59, 0.8613], ["O", 0.437, 0.238, 0.8391], ["O", 0.1462, 0.5714, 0.9025], ["Ti", 0.1434, 0.1535, 0.7777], ["O", 0.5298, 0.1517, 0.9045], ["Hf", 0.8482, 0.5211, 0.9253], ["Ti", 0.3786, 0.517, 0.7804], ["N", 0.6835, 0.0101, 0.912], ["Ti", 0.9299, 0.7838, 0.7815], ["Ti", 0.8161, 0.8103, 0.7054], ["Ti", 0.5191, 0.1033, 0.8549], ["O", 0.1564, 0.6639, 0.7344], ["O", 0.2094, 0.5085, 0.7891], ["Ti", 0.508, 0.8585, 0.8198], ["O", 0.3267, 0.0103, 0.8703], ["O", 0.6748, 0.5333, 0.9174], ["Ti", 0.8565, 0.3726, 0.8663], ["Ti", 0.345, 0.0114, 0.9136], ["N", 0.125, 0.1342, 0.7352], ["N", 0.8482, 0.1784, 0.9567], ["O", 0.9863, 0.5185, 0.789], ["O", 0.3787, 0.5276, 0.7364], ["O", 0.1706, 0.0239, 0.9128], ["O", 0.9648, 0.8127, 0.7357], ["Ti", 0.2222, 0.065, 0.8436], ["O", 0.4791, 0.0345, 0.8128], ["O", 0.8824, 0.685, 0.9579], ["O", 0.9598, 0.2851, 0.735], ["O", 0.0582, 0.9117, 0.8535], ["Ti", 0.4424, 0.2784, 0.7957], ["N", 0.3557, 0.8506, 0.9111], ["Hf", 0.3198, 0.3284, 0.7182], ["O", 0.5368, 0.7089, 0.7874], ["Ti", 0.314, 0.962, 0.7797], ["Ti", 0.6578, 0.6599, 0.8205], ["O", 0.6502, 0.7074, 0.7322], ["N", 0.9732, 0.981, 0.6861], ["O", 0.3382, 0.8041, 0.7877], ["Ti", 0.4884, 0.6602, 0.7045], ["O", 0.4882, 0.8188, 0.7309], ["O", 0.1053, 0.7977, 0.7842], ["O", 0.8186, 0.2348, 0.8008], ["Ti", 0.1604, 0.1638, 0.9359], ["O", 0.529, 0.0242, 0.9575], ["O", 0.3187, 0.1587, 0.6894], ["N", 0.4807, 0.471, 0.8109], ["O", 0.4598, 0.4952, 0.6847], ["N", 0.1551, 0.8142, 0.6862], ["N", 0.6728, 0.8544, 0.958], ["N", 0.6729, 0.1805, 0.7372], ["O", 0.0506, 0.2176, 0.9077], ["O", 0.8538, 0.1814, 0.6844], ["O", 0.2588, 0.4495, 0.8697], ["O", 0.4639, 0.9964, 0.6873], ["Ti", 0.8403, 0.3175, 0.7135], ["O", 0.6553, 0.7926, 0.6812], ["Ti", 0.8144, 0.9857, 0.936], ["O", 0.1113, 0.6869, 0.8474], ["O", 0.4867, 0.4831, 0.9599], ["Ti", 0.7306, 0.9597, 0.8685], ["Ti", 0.0827, 0.2703, 0.8653], ["O", 0.3491, 0.7013, 0.9586], ["Ti", 0.52, 0.1659, 0.7152], ["N", 0.8433, 0.4844, 0.7341], ["Hf", 0.1425, 0.9782, 0.711], ["Ti", 0.5135, 0.3693, 0.9366], ["Ti", 0.1596, 0.6563, 0.7751], ["Ti", 0.311, 0.8291, 0.7089], ["O", 0.0078, 0.4999, 0.956], ["N", 0.6637, 0.9873, 0.7855], ["N", 0.7011, 0.8572, 0.8316], ["Ti", 0.2179, 0.7079, 0.9333], ["O", 0.7498, 0.6351, 0.7754], ["O", 0.8493, 0.5273, 0.8759], ["N", 0.6033, 0.5962, 0.8614], ["O", 0.6894, 0.2602, 0.8511], ["O", 0.9254, 0.9448, 0.7891], ["Ti", 0.962, 0.133, 0.7126], ["Hf", 0.4082, 0.3995, 0.858], ["Ti", 0.0342, 0.8529, 0.937], ["O", 0.8124, 0.978, 0.7318], ["O", 0.652, 0.2813, 0.6859], ["Ti", 0.0058, 0.3748, 0.8014], ["O", 0.3689, 0.7018, 0.8412], ["N", 0.3155, 0.3175, 0.7705], ["Ti", 0.6443, 0.1598, 0.7797], ["N", 0.1785, 0.8431, 0.9553], ["O", 0.0256, 0.2078, 0.796], ["N", 0.296, 0.9548, 0.7358], ["O", 0.8535, 0.6999, 0.8253], ["O", 0.8026, 0.8621, 0.8988], ["Ti", 0.9685, 0.6324, 0.7071], ["Ti", 0.9792, 0.7234, 0.858], ["Ti", 0.9932, 0.328, 0.9364], ["O", 0.9674, 0.4881, 0.6843], ["O", 0.5104, 0.7104, 0.9065], ["N", 0.193, 0.2137, 0.8487], ["Ti", 0.6769, 0.174, 0.9326]]}, "definitions": "The barrier for holes is the channel's valence edge less the insulator's, and that for electrons is the insulator's conduction edge less the channel's. By our own rule, the glass's valence edge passes over one filled level for every 20 anions, which in oxides usually puts it 0.2 to 0.7 eV under the highest, and with nitrogen can put it further. Its conduction edge passes over up to as many empty levels that are spread over fewer than ten atoms.", "run_times": ["r²SCAN and HSE06 on the channel's crystal (4 atoms): 11 s on 16 vCPUs (Intel Xeon).", "melt, quench and vibrations of the glass with PET-MAD, 6 runs (107 atoms): 2,542 to 2,657 s each on 4 vCPUs (AMD EPYC).", "r²SCAN relaxation of the glass in the DFT code, 5 runs (107 atoms): 123 to 407 s each on 16 vCPUs (AMD EPYC).", "levels of the glass in the DFT code, once with HSE06 and twice with dielectric-dependent PBE0, 5 runs (107 atoms): 309 to 614 s each on 16 vCPUs (AMD EPYC).", "r²SCAN relaxation of the glass in the DFT code, with no result: 246 s on 16 vCPUs (AMD EPYC).", "melt and quench of the insulator on the channel with PET-MAD, 10 runs (288 atoms): 973 to 1,714 s each on 16 vCPUs (AMD EPYC, Intel Xeon).", "r²SCAN relaxation of the stack in the DFT code, 10 runs (378 atoms): 378 to 1,213 s each on 16 vCPUs (AMD EPYC, Intel Xeon)."]}